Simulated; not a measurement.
{"formula": "NaTl3Mo2O8", "space_group": "P-3m1", "property": "electric field gradients and quadrupole couplings", "method": {"name": "r²SCAN", "program": "dft", "known_error": "In our tests on 74 crystals, 83 quadrupole couplings of various elements lay typically 10% from the measured ones, and within 25% four times in five, though small ones can be far off."}, "notes": ["The gradients are for atoms at rest. Vzz is the tensor's principal value of largest size. A coupling is the size of eQVzz/h, for the isotope's tabulated quadrupole moment Q (Stone, IAEA, INDC(NDS)-0833, 2021). A site's number counts its element's sites in the structure's order.", "Spin–orbit coupling is left out, which can move the gradients at and beside Tl. In our tests it moved some heavy elements' by next to nothing, and Bi's in Bi₂Se₃ by over half.", "We haven't compared a gradient at Tl1 and Tl2 with measurement, so the known error doesn't cover it.", "The remaining notes are on the crystal's structure and ground state.", "In a wide-gap oxide of Ti, V, Nb, Ta, Mo or W, the gap in r²SCAN is typically 0 to 15% below the measured edge of absorption, by our tests.", "With spin–orbit coupling a gap in r²SCAN is usually too narrow, so it needn't be nearer the real one than the gap without."], "values": {"sites": {"Na": {"Vzz_1e21_V_per_m2": -0.75, "asymmetry": 0.0, "Vzz_axis": "along c", "isotope": "23Na", "quadrupole_coupling_size_MHz": 1.9, "highest_NQR_line_MHz": 0.949}, "Tl1": {"Vzz_1e21_V_per_m2": -12.0, "asymmetry": 0.0}, "Tl2": {"Vzz_1e21_V_per_m2": -12.7, "asymmetry": 0.0}, "Mo": {"Vzz_1e21_V_per_m2": -1.32, "asymmetry": 0.0, "isotope": "95Mo", "quadrupole_coupling_size_MHz": 0.704, "highest_NQR_line_MHz": 0.211}, "O1": {"Vzz_1e21_V_per_m2": 2.54, "asymmetry": 0.0, "isotope": "17O", "quadrupole_coupling_size_MHz": 1.57, "highest_NQR_line_MHz": 0.471}, "O2": {"Vzz_1e21_V_per_m2": -1.02, "asymmetry": 0.6, "isotope": "17O", "quadrupole_coupling_size_MHz": 0.633, "highest_NQR_line_MHz": 0.179}}}, "structure": {"cell": {"a": 6.076, "c": 7.774}, "sites": [["Na", "1a", 0, 0, 0], ["Tl", "1b", 0, 0, 0.5], ["Tl", "2d", "1/3", "2/3", 0.166], ["Mo", "2d", "1/3", "2/3", 0.7136], ["O", "2d", "1/3", "2/3", 0.4865], ["O", "6i", 0.175, 0.825, 0.7918]], "relaxed_in": "r²SCAN", "starting_structure": "a calculated one from the Alexandria database"}, "ground_state": {"method": "r²SCAN", "program": "dft", "energy_above_hull_meV_per_atom": 0, "magnetic_order": "none"}, "run_times": {"this_property": ["r²SCAN single point with electric field gradients (14 atoms, 144 k-points): 15 s on 4 vCPUs (Intel Xeon)."]}}